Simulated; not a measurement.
{"property": "core-level binding energies and their shifts (XPS)", "surface": "hydroxylated α-Al₂O₃(0001), with 15.3 bridging OH per nm²", "species": "Ru(EtCp)2 (bis(ethylcyclopentadienyl)ruthenium), adsorbed whole. No atom of it is within bonding distance of the surface, and it has no ordinary hydrogen bond.", "structure_from": "r²SCAN+rVV10 in our DFT code relaxed it, after a search with a learned potential. It's the lowest structure found in which the adsorbate stays whole, and its reactions, which may lead lower, weren't searched for. In that functional it lies at -1.03 eV from the clean slab and the free adsorbate.", "series": ["Core levels after adsorption of compounds of Ru on hydroxylated α-Al₂O₃(0001), with 15.3 bridging OH per nm², changing the ligands", "Core levels after adsorption of the compounds M(EtCp)2 on hydroxylated α-Al₂O₃(0001), with 15.3 bridging OH per nm², changing the central atom M", "Core levels after adsorption of Ru(EtCp)2 on hydroxylated crystalline oxides, changing the oxide", "Core levels after adsorption of Ru(EtCp)2 on the metals, nitrides and oxides that meet in selective deposition, changing the surface", "Core levels after adsorption of Ru(EtCp)2 on α-Al₂O₃(0001), changing how the surface is ended"], "slab": "The slab was cut from the bulk crystal, with 4 Al–O₃–Al layers, of which the lowest is held. Each outer Al was replaced by three H. Its back is bare and relaxed. Here its cell has 49 Al, 84 O, 39 H, Ru and 14 C in all, on 1.37 nm², which makes 0.73 of the added species per nm².", "definition": "A binding energy is the energy that takes one electron out of that atom's core shell, with the other electrons relaxed and the nuclei held, as in the main line of an X-ray photoelectron spectrum (XPS). It counts from the clean face's vacuum level, with the substrate's own lines held where they are on the clean face, as spectra are aligned in practice. A measured spectrum counts from the sample's Fermi level, and so lies several eV lower, so it's the distances between the lines here, the substrate's included, that compare with one. A shift is this line less the other, so that a positive one is a higher binding energy. Its initial-state part is the change in the depth of the shell's Kohn–Sham level without a hole, and its final-state part is the rest, which is negative where the hole is better screened. Satellites, multiplets and vibrations are left out.", "method": "Plane-wave PAW DFT in VASP 6.6.1, in r²SCAN, HSE06 and PBEsol, all on that one structure, with a cutoff of 450 eV, real-space projectors, Gaussian smearing of 0.05 eV, the Γ point, and the Coulomb kernel cut off across the vacuum. The PAW files are Al_GW, O, H, Ru and C. Each energy is the difference of two self-consistent total energies, with and without the hole (ΔSCF). The hole is spherical and has no spin, and the rest of the core is frozen. The runs have no spin. The electron leaves the slab. Our own classical correction turns the thin slab, with a hole in every cell, into a thick solid with one hole. It treats the hole as a charge in a layered dielectric (after Komsa and Pasquarello, Phys. Rev. Lett. 110, 095505, 2013), whose permittivity is the slab's own answer to a field in r²SCAN. With a hole the bands' fillings are held, with few or no empty bands, so VASP's warnings of too few bands and of their order are expected. The energy is minimised until a step gains under 3 meV, or for at most 16 steps (twice, if those still gain over 30), in PBEsol from the ground state's orbitals, and then in each other functional from the last one's. That aims at the state which grows out of the ground state, though where the hole pulls an empty level down, electrons can drift into it. Charges are Bader's, from critic2, and count the hole's own. They're only a rough guide to a shift, since a hole makes its atom's basin swell, and the border between two atoms of one element moves easily. So a species' gain of Bader electrons overstates what the hole draws from the slab, most of all where its atom is bonded to the surface. A bond here is a distance within about 0.4 Å of the sum of two covalent radii.", "scale": "The calculation gives only differences, so each functional is made to match one measured line of each element, which no shift depends on: Ru 3d5/2 at 280 eV from the Fermi level in ruthenium (as given by the X-Ray Data Booklet), with HSE06 made to match r²SCAN on RuCp2 gas instead; C 1s at 290.84 eV in CH4 gas (as given by Wang and Chong, 2025); Al 2p3/2 at 72.7 eV from the Fermi level in aluminium (as given by Preobrajenski et al., 2021), with HSE06 made to match r²SCAN on AlCl3 gas instead; O 1s at 539.9 eV in H2O gas (as given by Ozaki et al., 2016). ", "known_errors": "Our lab check was on OH, water and small molecules on oxides, half of them on TiO₂. r²SCAN missed 14 measured shifts between two lines of one element in one sample by 0.30 eV on average, or 11% of their mean size (HSE06 by 0.31 eV and PBEsol by 0.29 eV), and by 1.1 at most, and had the right sign in 14 of the 14 of 0.2 eV or more. It missed 4 distances between lines of unlike elements by 0.34 eV on average, or 0.16% (HSE06 by 0.26 eV and PBEsol by 0.53 eV), and by 0.5 at most. That met our own marks. It had no case like this one, with such a species on this sort of substrate, so these values' errors may be larger. A transition metal's own line in a compound is less sure: r²SCAN missed 6 measured shifts of Ti, Cr, Fe and Co between gases by 0.45 eV on average, or 18% (HSE06 by 0.30 eV). The scale of Ru and Al is set in a metallic crystal, and carries over to other materials less well. On such scales r²SCAN's binding energies of gases were off from measurements by -0.1 to +0.1 eV for Sn, -1.2 to -0.3 eV for Ti, -1.1 to -0.3 eV for Cr, +0.3 to +0.4 eV for Fe and +0.2 to +0.9 eV for Co (at most 0.3%), and no other element was tested. A distance between such a line and another element's has that error too, and shifts between like compounds should be surer. On the molecules by which we chose the PAW files, r²SCAN's shifts differed on average from those of all-electron PySCF, whose whole core relaxes, by 0.34 eV for Ru (5%; 3 molecules; 0.07 eV in the final-state part alone), 0.05 eV for C (1%; 10 molecules; 0.03 eV in the final-state part alone), 0.15 eV for Al (6%; 6 molecules; 0.09 eV in the final-state part alone) and 0.03 eV for O (2%; 8 molecules; 0.05 eV in the final-state part alone). In tests on a few insulators and semiconductors, a line moved by 0.03 eV on average and 0.16 at most with the holes twice as far apart, at the same coverage (21 holes, in PBEsol); by 0.03 eV on average and 0.10 at most with a thicker slab (9 holes, in PBEsol); by 0.01 eV on average and 0.08 at most with a finer k-mesh (15 holes, in PBEsol); by 0.03 eV on average and 0.13 at most with a cutoff of 600 eV and exact projectors (9 holes, in r²SCAN). Between our thin slabs of one compound, the distance of the substrate's own lines from each other varies by up to about 0.4 eV (0.7 in SrTiO₃). No shift of a surface species from a free molecule was checked against measurements, and such a one also has the error of the face's vacuum level. The lines are for this coverage, and include the field of the species in the other cells. In three PBEsol tests outside metals, a quarter of the coverage moved a line by 0.14 to 0.37 eV, or 14 to 27% of the species' change to the vacuum level. A line also depends on its structure: bonds 0.02 Å shorter moved one molecule's Hf 4f by 0.22 eV.", "substrate": {"about": "Its own lines are of a hole on one atom near the clean slab's middle, which is only 4 Å under its outermost atoms, moved by their initial-state shifts to the mean of that element's atoms there.", "binding_energy_eV": {"Al 2p3/2": {"r²SCAN": 77.52, "HSE06": 77.42, "PBEsol": 77.28}, "O 1s": {"r²SCAN": 534.24, "HSE06": 534.16, "PBEsol": 534.34}}, "standard_deviation_of_those_atoms'_levels_in_r²SCAN_eV": {"Al": 0.13, "O": 0.04}, "electronic_permittivity_in_the_slab's_middle_in_r²SCAN": 3.1, "change_of_the_vacuum_level_from_the_clean_face's_in_r²SCAN_eV": 0.03}, "lines": [{"line": "Ru 3d5/2", "atom": "Ru1", "which_is": "Ru in Ru(EtCp)2 (which has no bond to the surface), bonded to 10 C", "atoms_like_it_with_itself": 1, "bond_lengths_ang": {"C": "2.17 to 2.20"}, "height_over_the_clean_face's_outermost_heavy_atom_ang": 3.9, "binding_energy_eV": {"r²SCAN": 284.71, "HSE06": 284.7, "PBEsol": 284.62}, "shifts": [{"from": "free Ru(EtCp)2's Ru bonded to 10 C", "eV": {"r²SCAN": -0.77, "HSE06": -0.79, "PBEsol": -0.8}, "initial-state_part_in_r²SCAN_eV": -0.09, "final-state_part_in_r²SCAN_eV": -0.68}], "in_r²SCAN": {"bader_charge_without_and_with_the_hole_e": [0.55, 0.35], "species'_gain_of_bader_electrons_with_the_hole": 0.07, "correction_for_the_hole's_images_already_included_eV": 2.72}}, {"line": "C 1s", "atom": "C2", "which_is": "C in Ru(EtCp)2 (which has no bond to the surface), bonded to H, 2 C and Ru", "atoms_like_it_with_itself": 8, "bond_lengths_ang": {"H": [1.08], "C": [1.43, 1.43], "Ru": [2.19]}, "height_over_the_clean_face's_outermost_heavy_atom_ang": 3.1, "binding_energy_eV": {"r²SCAN": 288.88, "HSE06": 288.95, "PBEsol": 288.98}, "shifts": [{"from": "free Ru(EtCp)2's C bonded to H, 2 C and Ru (the mean of 8 such atoms, at 289.82 eV in r²SCAN, which lie from 289.76 to 289.88)", "eV": {"r²SCAN": -0.94, "HSE06": -0.95, "PBEsol": -0.97}, "initial-state_part_in_r²SCAN_eV": -0.2, "final-state_part_in_r²SCAN_eV": -0.74}], "in_r²SCAN": {"bader_charge_without_and_with_the_hole_e": [-0.14, -1.22], "species'_gain_of_bader_electrons_with_the_hole": 0.06, "range_of_the_like_atoms'_initial-state_shifts_from_this_one_eV": [-0.2, 0.1], "correction_for_the_hole's_images_already_included_eV": 2.69}}, {"line": "C 1s", "atom": "C3", "which_is": "C in Ru(EtCp)2 (which has no bond to the surface), bonded to 3 C and Ru", "atoms_like_it_with_itself": 2, "bond_lengths_ang": {"C": [1.43, 1.43, 1.49], "Ru": [2.19]}, "height_over_the_clean_face's_outermost_heavy_atom_ang": 4.2, "binding_energy_eV": {"r²SCAN": 289.11, "HSE06": 289.2, "PBEsol": 289.26}, "shifts": [{"from": "free Ru(EtCp)2's C bonded to 3 C and Ru", "eV": {"r²SCAN": -0.84, "HSE06": -0.85, "PBEsol": -0.87}, "initial-state_part_in_r²SCAN_eV": -0.18, "final-state_part_in_r²SCAN_eV": -0.66}], "in_r²SCAN": {"bader_charge_without_and_with_the_hole_e": [-0.07, -1.23], "species'_gain_of_bader_electrons_with_the_hole": 0.06, "correction_for_the_hole's_images_already_included_eV": 2.74}}, {"line": "C 1s", "atom": "C4", "which_is": "C in Ru(EtCp)2 (which has no bond to the surface), bonded to 3 H and C", "atoms_like_it_with_itself": 2, "bond_lengths_ang": {"H": [1.09, 1.09, 1.09], "C": [1.52]}, "height_over_the_clean_face's_outermost_heavy_atom_ang": 3.1, "binding_energy_eV": {"r²SCAN": 289.31, "HSE06": 289.32, "PBEsol": 289.28}, "shifts": [{"from": "free Ru(EtCp)2's C bonded to 3 H and C", "eV": {"r²SCAN": -0.97, "HSE06": -0.97, "PBEsol": -1.01}, "initial-state_part_in_r²SCAN_eV": -0.12, "final-state_part_in_r²SCAN_eV": -0.85}], "in_r²SCAN": {"bader_charge_without_and_with_the_hole_e": [-0.01, -1.1], "species'_gain_of_bader_electrons_with_the_hole": 0.05, "range_of_the_like_atoms'_initial-state_shifts_from_this_one_eV": [0.0, 0.06], "correction_for_the_hole's_images_already_included_eV": 2.66}}, {"line": "C 1s", "atom": "C5", "which_is": "C in Ru(EtCp)2 (which has no bond to the surface), bonded to 2 H and 2 C", "atoms_like_it_with_itself": 2, "bond_lengths_ang": {"H": [1.09, 1.09], "C": [1.49, 1.53]}, "height_over_the_clean_face's_outermost_heavy_atom_ang": 4.5, "binding_energy_eV": {"r²SCAN": 289.69, "HSE06": 289.72, "PBEsol": 289.71}, "shifts": [{"from": "free Ru(EtCp)2's C bonded to 2 H and 2 C", "eV": {"r²SCAN": -0.74, "HSE06": -0.74, "PBEsol": -0.77}, "initial-state_part_in_r²SCAN_eV": -0.14, "final-state_part_in_r²SCAN_eV": -0.6}], "in_r²SCAN": {"bader_charge_without_and_with_the_hole_e": [0.07, -1.07], "species'_gain_of_bader_electrons_with_the_hole": 0.05, "correction_for_the_hole's_images_already_included_eV": 2.78}}], "agreement_of_the_functionals": {"shifts_whose_sign_they_agree_on": 5, "shifts_whose_sign_they_disagree_on": 0, "their_mean_span": "0.03 eV, or 4% of the shifts' mean size"}, "structure": {"about": "In Å, with z along the outward normal. The atoms with lines are numbered, and the rest of the species and the slab's nearest atoms follow.", "cell_ang": [[12.576, 0.0, 0.0], [-6.288, 10.891, 0.0], [0.0, 0.0, 23.0]], "atoms": ["Ru1 0.00 0.00 0.00", "C2 0.60 -1.96 -0.78", "C3 -0.35 2.14 0.32", "C4 3.60 1.26 -0.76", "C5 0.63 3.22 0.65", "C -1.13 1.37 1.25", "C -0.07 4.57 0.81", "C -0.80 1.79 -1.00", "C -1.84 0.81 -0.88", "C -2.04 0.56 0.51", "H -1.03 1.42 2.32", "H 1.16 2.96 1.57", "H 1.38 3.29 -0.14", "H -0.59 4.85 -0.10", "H 0.65 5.36 1.05", "H -0.81 4.54 1.61", "H -0.42 2.20 -1.92", "H -2.37 0.37 -1.71", "H -2.76 -0.13 0.93", "C 1.66 -1.02 -1.02", "C 2.11 -0.52 0.24", "C 3.26 0.42 0.46", "C 1.33 -1.16 1.26", "C 0.40 -2.04 0.63", "H 2.06 -0.75 -1.99", "H 3.02 1.07 1.32", "H 4.14 -0.16 0.76", "H 2.73 1.83 -1.08", "H 3.92 0.64 -1.60", "H 4.41 1.96 -0.53", "H 1.44 -1.00 2.32", "H -0.32 -2.66 1.13", "H 0.06 -2.51 -1.54", "H -1.06 2.07 -3.91", "O 2.70 -0.11 -3.89", "H 0.21 -0.26 -2.99", "H 1.43 1.59 -3.04", "H -2.08 -1.51 -3.06", "H 3.45 0.52 -3.89", "H -0.15 -2.60 -3.87", "H 3.91 2.76 -3.02", "H -4.22 1.32 -3.02", "O 1.07 1.90 -3.88", "H -0.62 4.41 -3.02", "O -1.80 1.45 -3.91", "H 2.32 -3.03 -3.04", "H 5.97 0.05 -3.06", "O -0.90 -3.22 -3.87", "O -2.52 -1.21 -3.87", "O 0.13 -0.54 -3.91", "O 1.96 -2.76 -3.89", "O -0.77 4.11 -3.92", "O 5.56 0.34 -3.88", "H -3.03 3.17 -3.05", "O 3.74 2.55 -3.93", "H 4.80 -1.88 -3.02", "O -4.36 1.00 -3.92"]}, "run_times": ["the ground state of a slab in VASP, in PBEsol and then r²SCAN and then HSE06, with its answer to a field (187 atoms): 2,356 s on 16 vCPUs (Intel Xeon).", "a core hole of a slab in VASP, in PBEsol and then r²SCAN and then HSE06, 5 runs (187 atoms): 1,066 to 1,536 s each on 16 vCPUs (AMD EPYC, Intel Xeon)."]}